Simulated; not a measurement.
{"formula": "BaRhSi3", "space_group": "I4mm", "property": "Bader charges", "method": {"name": "r²SCAN, with Bader's analysis of the density", "program": "our DFT code", "known_error": "In our tests on over 100 crystals, our DFT code's and VASP's mean charges of an element differed by 0.01 e in the median, and by about 0.3 e at most, in perchlorates, where our DFT code's match a calculation with all the electrons."}, "notes": ["Sites are numbered by element in the order of the structure's list, and are given only where an element's atoms differ by 0.05 e or more.", "A Bader charge is not an oxidation state: in a salt it's usually smaller, and in an alloy it also counts how the atoms share the space.", "Our own script averages the atoms' charges, and gives any maximum of the density on a bond between two like atoms of a non-metal or metalloid to those atoms.", "Electrons between the atoms, as in an electride, count as an atom's unless the density has a maximum there."], "values": {"mean_charges_e": {"Ba": 1.19, "Rh": -1.12, "Si": -0.02}, "charges_of_unlike_sites_e": {"Si1": -0.36, "Si2": 0.14}, "mean_basin_volumes_Å3": {"Ba": 22.8, "Rh": 21.4, "Si": 17.6}}, "structure": {"cell": {"a": 4.353, "c": 10.227}, "sites": [["Ba", "2a", 0, 0, 0], ["Rh", "2a", 0, 0, 0.3495], ["Si", "2a", 0, 0, 0.6036], ["Si", "4b", 0, 0.5, 0.2456]], "relaxed_in": "r²SCAN", "starting_structure": "a calculated one from the Alexandria database"}, "ground_state": {"method": "r²SCAN", "program": "our DFT code", "energy_above_hull_meV_per_atom": 73, "magnetic_order": "none"}, "run_times": {"this_property": ["Our DFT code, r²SCAN single point with Bader charges (5 atoms, 864 k-points): 14 s on 4 vCPUs (AMD EPYC)."]}}